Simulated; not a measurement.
{"formula": "EuYbSi4N7", "space_group": "P6_3mc", "property": "a calculation that gave no result", "of": {"calculation": "harmonic phonons", "settings": {"functional": "r2SCAN", "listed": true}}, "method": {"name": "harmonic phonons, for the crystal as relaxed in r²SCAN", "program": "dft"}, "notes": ["The remaining notes are on the crystal's structure and ground state.", "r²SCAN can make the volume of a compound of divalent Eu 5% too small. r²SCAN binds trivalent Yb too weakly, by about 0.6 eV for each Yb atom beyond its usual error, and divalent YbCl₂ by 0.4, in our tests against measurement. It also puts Yb's filled 4f levels too high, which narrows the gap of a compound of divalent Yb or closes it.", "r²SCAN can give a metal moments that are too large, or that the real one lacks, and can choose the wrong order."], "caution": "The crystal's structure or ground state is in some doubt; see the notes after the results.", "structure": {"cell": {"a": 5.978, "c": 9.774}, "sites": [["Eu", "2b", "1/3", "2/3", 0], ["Yb", "2b", "1/3", "2/3", 0.3654], ["Si", "2a", 0, 0, 0.44], ["Si", "6c", 0.1735, 0.8265, 0.6742], ["N", "2a", 0, 0, 0.2497], ["N", "6c", 0.1534, 0.8466, 0.5008], ["N", "6c", 0.4897, 0.5103, 0.7257]], "relaxed_in": "r²SCAN", "starting_structure": "a measured one from the Crystallography Open Database"}, "ground_state": {"method": "r²SCAN", "program": "dft", "energy_above_hull_meV_per_atom": 0, "magnetic_order": "antiferromagnetic", "kind_of_order_is_decided_in_this_method": false}, "notes_on_the_results": {"notes": ["It was stopped before it finished.", "The remaining notes are on the crystal's structure and ground state.", "The magnetic order is undecided, since the lowest states are too close to rank with confidence.", "Its orbitals stay ordered only under a strain of 1.5%, more than they cause, so that was kept, and its energy is a little above its minimum.", "A distortion to a lower symmetry shifts atoms by up to 0.01 Å, which is averaged out in the structure that is given.", "The ground state's Fermi level lies about 0.1 eV below a gap of about 1.8 eV, with 2 holes between them for every 26 atoms. r²SCAN puts europium's filled 4f states too high, which often closes a gap. In that functional the crystal's electrons nearly fill whole bands, so the real one may well be a semiconductor.", "A further run with spin–orbit coupling ended with markedly other moments than the ground state's, which may or may not be the coupling's doing."]}, "run_times": {"this_calculation": ["r²SCAN single point, 35 runs (26 atoms, 128 k-points, spin-polarised): 7.2 to 28 min each on 16 vCPUs (AMD EPYC), summing to 12 h.", "r²SCAN single point, with its SCF unconverged, 209 runs (spin-polarised): from 6.7 min (26 atoms, 128 k-points) to 36 min (52 atoms, 64 k-points) on 16 vCPUs, summing to 63 h.", "Together these used 1202 vCPU-hours."]}}